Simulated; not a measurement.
{"formula": "YAsS3", "space_group": "Ama2", "property": "relaxed structure and formation energy", "method": {"name": "r²SCAN+rVV10", "program": "dft", "known_error": "On compounds with a large volume per atom in our tests, it missed measured formation enthalpies by 0.06 eV per atom and volumes by 1.7% on average. Its competing phases and elements may have used any of our builds. Put on one zero, their energies agreed within 0.13 meV per atom in nine of ten, but about one magnetic run in fifty ended in another state."}, "notes": ["A learned potential took the relaxation's first steps, and DFT finished it. No distortion of lower symmetry was looked for, except any that an order of spins or orbitals brings, so the crystal may be unstable against one.", "The hull is built from a list of measured and predicted phases of these elements, in the same method. Most of those were relaxed by a learned potential and then loosely by DFT, which in a few left the potential's cell as it was.", "In our tests the cohesive energies of 22 transition metals missed by 0.4 eV per atom on average, and a compound carries its elements' errors in proportion.", "A label such as S1 counts that element's sites, in the structure's order.", "Our list of phases has no other structure of this formula, so none was compared.", "The gap in r²SCAN+rVV10 is typically 20 to 30% too narrow, by our tests."], "structure": {"cell": {"a": 10.147, "b": 7.558, "c": 7.006}, "sites": [["Y", "4a", 0, 0, 0], ["As", "4b", 0.25, 0.1793, 0.3726], ["S", "4b", 0.25, 0.3858, 0.6089], ["S", "8c", 0.0794, 0.2913, 0.2028]], "relaxed_in": "r²SCAN+rVV10", "before_relaxation": {"source": "a calculated one from the Alexandria database", "space_group": "Ama2", "cell": {"a": 10.272, "b": 7.534, "c": 7.277}, "sites": [["Y", "4a", 0, 0, 0], ["As", "4b", 0.25, 0.1754, 0.3709], ["S", "4b", 0.25, 0.3892, 0.5978], ["S", "8c", 0.0767, 0.2868, 0.2114]]}}, "values": {"formation_energy_eV_per_atom": -1.218, "energy_above_hull_meV_per_atom": 82, "cohesive_energy_eV_per_atom": 4.54, "band_gap_eV": 1.84, "gap_is_direct": true, "least_direct_gap_eV": 1.84, "density_g_per_cm3": 3.21, "volume_Å3_per_atom": 26.87, "magnetic_order": "none", "dimensions_of_bonding": 3, "is_polar": true, "nearest_neighbours_Å": {"As–S": 2.26, "Y–S": 2.73}, "neighbours": {"Y": "6 S (2 at 2.73, 2 at 2.74 and 2 at 2.79 Å) [distorted YS₆ trigonal prism]", "As": "3 S (2 at 2.26 and 1 at 2.28 Å) [AsS₃ trigonal pyramid]", "S1": "1 As at 2.28 Å and 2 Y at 2.79 Å", "S2": "1 As at 2.26 Å and 2 Y at 2.73 and 2.74 Å"}, "lowest_mixture_of_other_formulas": [{"formula": "As2S3", "space_group": "P2_1/c", "share_of_atoms": 0.5, "formation_energy_eV_per_atom": -0.172, "structure_is_from": "the Materials Project"}, {"formula": "Y2S3", "space_group": "Pnma", "share_of_atoms": 0.5, "formation_energy_eV_per_atom": -2.427, "structure_is_from": "the Materials Project"}], "energy_above_that_mixture_meV_per_atom": 82}, "notes_on_the_results": {"notes": ["Through its 6 S, Y shares edges with 2 As, and corners with 6 Y (Y–S–Y 131 to 140°) and 2 As. Through its 3 S, As shares edges with 2 Y, and corners with 2 Y.", "The formation energy is relative to hcp Y (ferromagnetic in r²SCAN+rVV10, unlike the real metal; the moments lower that metal by about 40 meV per Y atom), grey As and orthorhombic S₈.", "The Y₂S₃ in the mixture lies 10 meV per atom below a measured form, which is in space group P2_1/m (COD 4030479).", "No moments survive from a start with parallel spins.", "The band gap is direct, at the zone-boundary point k = (0, 1, 0). Here k is in the reciprocal axes of the conventional cell."]}, "run_times": {"relaxation_and_ground_state": ["The learned potential PET-MAD, first guess at the structure, which DFT may not use (10 atoms): 15 s on 4 vCPUs (AMD EPYC).", "r²SCAN+rVV10 single point, 2 runs (10 atoms): 12 s (144 k-points) and 19 s (36 k-points, spin-polarised) on 4 vCPUs (AMD EPYC).", "r²SCAN+rVV10 relaxation (10 atoms, 36 k-points, 8 steps): 19 s on 4 vCPUs (AMD EPYC).", "r²SCAN+rVV10 single point with band energies (10 atoms, 48 k-points, bands at 58 k-points): 12 s on 16 vCPUs (AMD EPYC).", "r²SCAN+rVV10 single point with band energies (10 atoms, 48 k-points, bands at 14 k-points): 12 s on 4 vCPUs (AMD EPYC).", "Together these used 8.3 vCPU-minutes."]}}